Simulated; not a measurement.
{"formula": "In2PaCl6", "space_group": "P2_1/c", "property": "electric field gradients and quadrupole couplings", "method": {"name": "r²SCAN+rVV10", "program": "dft", "known_error": "In our tests on 74 crystals, none a known magnet or with a U, 83 quadrupole couplings lay typically 10% from the measured ones, but small ones can be far off, and in four salts with nearly degenerate d orbitals Fe's Mössbauer splittings were mostly 1.6 to 3 times too large."}, "notes": ["The gradients are for atoms at rest. Vzz is the tensor's principal value of largest size. A coupling is the size of eQVzz/h, for the isotope's tabulated quadrupole moment Q (Stone, IAEA, INDC(NDS)-0833, 2021). A site's number counts its element's sites in the structure's order.", "Spin–orbit coupling is left out, which can move the gradients at and beside In and Pa. In our tests it moved some heavy elements' by next to nothing, and Bi's in Bi₂Se₃ by over half.", "The gradients are those of the magnetic state, whose order, uneven filling of the orbitals or slight distortion can give a site a gradient or an asymmetry that the structure's symmetry forbids. Where it makes a site's atoms differ, the largest is given. An NQR line leaves out the hyperfine field of that order, which would split it.", "The remaining notes are on the crystal's structure and ground state.", "Few compounds of Pa have been made, so a missing competing phase is likelier than usual.", "A partly filled 5f shell has several states in r²SCAN, and a calculation can end in one that is up to 0.1 eV per atom above the lowest, with another gap and another ranking of the magnetic orders.", "r²SCAN puts the filled 5f levels of protactinium too high and the empty ones too low, so the real gap may be much wider than r²SCAN's, as it was by 1.5 to 2 eV in our tests of three dioxides.", "With spin–orbit coupling a gap in r²SCAN+rVV10 is usually too narrow, so it needn't be nearer the real one than the gap without.", "r²SCAN+rVV10 can choose the wrong magnetic order, or give one to a crystal that really has none."], "caution": "Some of these results are doubtful; see the notes after them.", "values": {"sites": {"In": {"Vzz_1e21_V_per_m2": -1.34, "asymmetry": 0.45, "isotope": "115In", "quadrupole_coupling_size_MHz": 25.0, "highest_NQR_line_MHz": 4.1}, "Pa": {"Vzz_1e21_V_per_m2": null}, "Cl1": {"Vzz_1e21_V_per_m2": 1.48, "asymmetry": 0.97, "Vzz_axis": "at 60° to its shortest bond (to Pa)", "isotope": "35Cl", "quadrupole_coupling_size_MHz": 2.93, "highest_NQR_line_MHz": 1.68}, "Cl2": {"Vzz_1e21_V_per_m2": -1.99, "asymmetry": 0.47, "Vzz_axis": "at 67° to its shortest bond (to Pa)", "isotope": "35Cl", "quadrupole_coupling_size_MHz": 3.94, "highest_NQR_line_MHz": 2.04}, "Cl3": {"Vzz_1e21_V_per_m2": -1.32, "asymmetry": 0.61, "Vzz_axis": "at 69° to its shortest bond (to Pa)", "isotope": "35Cl", "quadrupole_coupling_size_MHz": 2.6, "highest_NQR_line_MHz": 1.38}}}, "structure": {"cell": {"a": 7.211, "b": 7.42, "c": 12.387, "beta": 124.68}, "sites": [["In", "4e", 0.2716, 0.0683, 0.7593], ["Pa", "2a", 0, 0, 0], ["Cl", "4e", 0.1734, 0.0103, 0.254], ["Cl", "4e", 0.2367, 0.7062, 0.039], ["Cl", "4e", 0.3375, 0.1972, 0.0359]], "relaxed_in": "r²SCAN+rVV10", "starting_structure": "a calculated one from the Alexandria database"}, "ground_state": {"method": "r²SCAN+rVV10", "program": "dft", "energy_above_hull_meV_per_atom": 4, "magnetic_order": "antiferromagnetic", "kind_of_order_is_decided_in_this_method": false}, "notes_on_the_results": {"notes": ["In 10²¹ V/m², Vzz comes out as +4.79 (asymmetry 0.38) at Pa. That isn't given as a value, since the f shell may be partly filled, and this calculation can't be relied on for which of its orbitals are filled.", "By Löwdin's projections, Cl1's p orbital along the axis of Vzz holds 1.76 electrons, and the two across it 1.79 each on average; Cl2's p orbital along the axis of Vzz holds 1.81 electrons, and the two across it 1.76 each on average; Cl3's p orbital along the axis of Vzz holds 1.80 electrons, and the two across it 1.77 each on average. These counts move charge from anions to cations, so they compare only between sites with like neighbours, and to about 0.03 electron. In our tests an imbalance of under 0.2 electron followed the gradient poorly.", "Where the asymmetry is near 1, Vzz's sign and axis say little.", "The remaining notes are on the crystal's structure and ground state.", "The crystal's relaxation moved far from the starting structure.", "The ground state's moments on protactinium are the spins alone, without the orbital moments that spin–orbit coupling brings. The real moments on protactinium, and their order, may be quite different, or they may vanish.", "The magnetic order is undecided, since the lowest states are too close to rank with confidence. The spins lie 7.2 Å or more apart and hardly couple, so they would be paramagnetic at all but the lowest temperatures.", "The gap depends on the order: in r²SCAN+rVV10 and on the same k-points, another state, with a net moment of 1.0 μB per formula unit, has a gap that is 0.07 eV narrower."]}, "run_times": {"this_property": ["r²SCAN+rVV10 single point with electric field gradients (18 atoms, 72 k-points, spin-polarised): 72 s on 16 vCPUs (Intel Xeon).", "r²SCAN+rVV10 single point (18 atoms, 72 k-points, spin-polarised): 2.1 min on 16 vCPUs (Intel Xeon).", "Together these used 53 vCPU-minutes."]}}